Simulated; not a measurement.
{"formula": "Bi2CoGaO6", "space_group": "Cm", "property": "band gap and magnetic moments under pressure", "method": {"name": "r²SCAN+U (U = 2.3 eV on Co), from cells of slightly less and more volume with the shape and atoms relaxed, at 0 K", "program": "dft", "known_error": "In our tests of r²SCAN on nine mostly stiff crystals without moments, the gap's dE/d ln V was on average 1.0 eV from the measured one and its dE/dP 7 meV per GPa, though a soft crystal's error per GPa can be many times that, and those tests say nothing of a magnet's slopes."}, "notes": ["The slopes leave out spin–orbit coupling, which can change them.", "The remaining notes are on the crystal's structure and ground state.", "In our tests on oxides, the gap in r²SCAN with a U missed measured ones by 0.5 eV on average, and was about as often too wide as too narrow.", "With spin–orbit coupling a gap in r²SCAN+U is usually too narrow, so it needn't be nearer the real one than the gap without.", "r²SCAN+U can choose the wrong magnetic order, or give one to a crystal that really has none.", "With a U, an order of the d orbitals can distort a crystal far more than it really does."], "caution": "The crystal's structure or ground state is in some doubt; see the notes after the results.", "structure": {"cell": {"a": 7.486, "b": 7.397, "c": 5.933, "beta": 126.72}, "sites": [["Bi", "4b", 0, 0.244, 0], ["Co", "2a", 0.4493, 0, 0.4356], ["Ga", "2a", 0.9373, 0, 0.4269], ["O", "2a", 0.1055, 0, 0.8086], ["O", "2a", 0.1219, 0, 0.2906], ["O", "2a", 0.6218, 0, 0.2796], ["O", "2a", 0.6272, 0, 0.8024], ["O", "4b", 0.3687, 0.2517, 0.2805]], "relaxed_in": "r²SCAN+U (U = 2.3 eV on Co)", "starting_structure": "a calculated one from the Alexandria database"}, "values": {"gap_slope_with_pressure_meV_per_GPa": null, "gap_slope_with_log_volume_eV": null, "least_direct_gap_slope_with_log_volume_eV": null, "log_moment_slope_with_log_volume": null, "hydrostatic_bulk_modulus_GPa": null}, "ground_state": {"method": "r²SCAN+U", "program": "dft", "energy_above_hull_meV_per_atom": 46, "band_gap_eV": 1.83, "band_gap_with_spin_orbit_eV": 1.69, "magnetic_order": "antiferromagnetic"}, "notes_on_the_results": {"notes": ["Under pressure the cell's shape doesn't follow smoothly, so the numbers that follow may be far off, and don't count as results. With 2% less and more volume (steps of 0.02 in ln V), and the shape and atoms relaxed, in the same magnetic order, the pressure changes by +1.72 and −1.48 GPa, which is a bulk modulus of 80.0 GPa. Each 1% of volume changes a by 0.37%, b by 0.05% and c by 0.23%, and the angles too. The r²SCAN+U gap changes by −15 meV when squeezed and by +17 meV when stretched, so dE/d ln V is 0.79 eV and dE/dP is −9.9 meV per GPa. The gap stays direct, so the least direct gap has nearly the same slope. The integral of the spin density's size, which is 0.40 μB per atom, changes by −0.10% when squeezed and by +0.09% when stretched, so d ln m/d ln V is 0.05.", "The remaining notes are on the crystal's structure and ground state.", "The crystal's relaxation began in space group R3 with 10 atoms in the primitive cell, and didn't keep that symmetry."]}, "run_times": {"this_property": ["r²SCAN+U relaxation in a fixed cell, 11 runs (20 atoms, 144 k-points, spin-polarised): from 65 s (1 step) to 6.2 min (6 steps) on 16 vCPUs, summing to 47 min.", "r²SCAN+U single point with band energies, 3 runs (20 atoms, 144 k-points, spin-polarised): from 27 s (bands at 68 k-points) to 83 s (bands at 36 k-points) on 16 vCPUs, summing to 2.9 min.", "Together these used 13 vCPU-hours."]}}